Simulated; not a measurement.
{"material": "amorphous Zr₂₉Y₂₇Cu₂₂Ti₂₂", "family": "amorphous metals", "design": {"base": "Cu", "second": "Ti", "second_percent": 22, "third": "Y", "third_percent": 27, "fourth": "Zr", "fourth_percent": 29}, "nominal_atomic_percent": {"Cu": 22.0, "Ti": 22.0, "Y": 27.0, "Zr": 29.0}, "method": "One cell of this glass, which learned potentials quenched from the melt and DFT then relaxed. One cell's values scatter about the glass's. So fast a quench leaves more disorder than a real glass has, and the composition may really crystallise or unmix. VASP then calculated the cells in r²SCAN at one k-point, without spin. A cell counts as relaxed if no force is over 0.15 eV/Å. For the moduli, our DFT code relaxed the atoms of this cell further, to a tolerance of 0.01 eV/Å, in r²SCAN at one k-point, at VASP's volume and with spin treated as in VASP. No atom moved by more than 0.06 Å. Our DFT code then relaxed the atoms again under each of six strains, at ±1%. A cell gives no moduli if an atom then moves by over 0.15 Å. One k-point is coarse for a metal, so a finer mesh could move the moduli either way. The moduli are Voigt's averages, an upper bound. Neighbours are counted within the mean of their solid-angle shells, and their means are over the atoms. The mean bond length averages each kind of bond's median. The formation energy is from the elements' crystals and molecules, whose runs had their own cutoff and k-meshes, with no correction.", "check_against_measurements": {"summary": "Against measurements on amorphous metals, this method's mean error, and its root-mean-square error in a change, were: density 3% high and 9% (31 cases); Young's modulus 9% low and 17% (58 cases, and 2 with no value). Over amorphous materials of all sorts, they were 1% high and 2% for 50 bond lengths, and 1% high and 13% for 53 coordination numbers. No formation energy or thermal conductivity was compared. Magnetisations were compared almost only for alloys rich in Fe, Co and Ni. The spins start parallel, so a dilute alloy can keep a moment here and really be no ferromagnet, as Co₄₅Y₅₅ did, with 0.12 T. Moduli for which DFT relaxed the atoms under strain, as here, weren't compared with measurements. In those that were, a learned potential proposed how the atoms shift, which relaxes them less fully, and so gives stiffer values. So this record's method is probably further below measured moduli, on average, than that comparison shows.", "properties": {"density": {"bar": "missed, with an error in a change of 9%, against a bar of 5.5% and 80% for predicting no change", "least_change_taken_as_resolved": "10%"}, "Young's modulus": {"bar": "unchecked", "least_change_taken_as_resolved": "22%"}}}, "atoms_in_the_cell": {"Cu": 22, "Ti": 22, "Y": 28, "Zr": 29}, "density_g_per_cm3": 5.685, "youngs_modulus_gpa": 42.619, "mean_coordination": 12.099, "mean_bond_length_angstrom": 3.139, "formation_energy_ev_per_atom": 0.063, "bulk_modulus_gpa": 69.556, "shear_modulus_gpa": 15.244, "failures": [], "structure_from_the_learned_potential": {"cubic_cell_side_angstrom": 13.053, "positions_angstrom": {"Cu": [[3.006, 12.07, 10.452], [10.611, 0.477, 11.804], [9.572, 9.588, 6.117], [5.15, 3.253, 9.444], [8.646, 13.041, 3.055], [2.322, 1.911, 6.907], [5.444, 11.853, 6.233], [10.981, 1.025, 7.033], [11.536, 8.123, 5.044], [1.938, 6.606, 12.33], [3.941, 11.27, 12.74], [10.709, 12.391, 9.388], [9.913, 3.633, 7.339], [12.53, 12.188, 2.56], [0.309, 0.915, 7.838], [4.272, 8.203, 8.924], [3.923, 2.956, 11.616], [9.889, 12.566, 5.181], [10.762, 8.764, 1.159], [2.299, 9.916, 9.468], [3.587, 6.208, 4.583], [1.032, 9.26, 7.382]], "Ti": [[12.862, 10.052, 1.201], [12.652, 12.731, 0.076], [5.864, 6.404, 8.189], [5.73, 8.492, 3.913], [3.047, 8.376, 3.399], [8.205, 7.864, 4.644], [1.287, 10.725, 11.931], [4.813, 9.468, 1.539], [3.151, 1.434, 9.371], [11.133, 7.527, 10.104], [2.232, 8.724, 0.752], [8.335, 4.829, 4.622], [6.722, 0.746, 5.01], [11.927, 3.586, 3.65], [11.783, 8.148, 7.526], [4.206, 10.662, 4.337], [11.914, 4.186, 1.083], [12.666, 9.829, 9.568], [9.555, 4.098, 2.271], [11.484, 10.85, 11.661], [5.913, 6.358, 5.557], [12.643, 2.325, 12.33]], "Y": [[7.164, 3.494, 7.094], [1.919, 3.936, 3.906], [6.554, 9.263, 6.877], [2.352, 11.769, 1.924], [0.962, 6.542, 5.908], [4.259, 2.337, 1.428], [12.89, 0.701, 4.801], [7.601, 2.117, 10.089], [10.634, 10.382, 3.599], [4.441, 5.605, 10.913], [5.239, 3.685, 4.395], [8.325, 12.812, 7.425], [5.335, 11.027, 9.31], [5.997, 12.398, 2.028], [11.002, 2.243, 9.519], [11.838, 11.393, 6.999], [3.548, 4.435, 7.324], [0.871, 9.986, 4.532], [9.429, 9.791, 8.915], [1.417, 7.19, 9.481], [1.273, 3.532, 9.806], [3.522, 0.742, 4.639], [2.477, 11.861, 7.399], [8.468, 5.396, 10.297], [8.912, 6.69, 7.391], [0.28, 6.863, 2.291], [3.981, 6.108, 1.533], [5.314, 0.447, 11.643]], "Zr": [[11.85, 5.348, 8.465], [9.27, 8.925, 12.055], [6.677, 10.395, 12.432], [9.774, 3.405, 12.453], [10.786, 1.409, 1.936], [12.73, 8.13, 12.291], [1.753, 4.086, 0.073], [9.738, 6.261, 0.161], [9.696, 2.173, 4.953], [0.234, 12.89, 10.223], [6.513, 7.381, 12.946], [7.089, 5.948, 2.571], [7.457, 2.458, 2.636], [3.543, 8.559, 6.334], [12.896, 3.251, 6.59], [8.006, 9.042, 1.948], [7.568, 10.932, 4.437], [11.015, 5.34, 5.575], [10.187, 6.854, 3.03], [0.778, 1.808, 1.83], [9.509, 11.502, 0.817], [5.152, 0.999, 7.646], [6.726, 3.971, 12.923], [3.941, 8.868, 11.548], [12.277, 5.208, 11.539], [8.242, 1.007, 0.042], [6.815, 8.168, 10.206], [8.404, 12.073, 10.807], [2.143, 0.863, 12.356]]}}, "structure_relaxed_by_dft": {"cubic_cell_side_angstrom": 13.037, "positions_angstrom": {"Cu": [[3.078, 11.874, 10.588], [10.578, 0.493, 11.861], [9.436, 9.804, 6.129], [5.158, 3.207, 9.395], [8.623, 0.104, 3.028], [2.498, 1.966, 6.832], [5.497, 11.943, 6.055], [11.151, 1.234, 6.748], [11.072, 7.94, 5.332], [2.064, 6.745, 12.264], [3.974, 11.351, 12.804], [10.79, 12.105, 9.702], [9.765, 3.297, 7.611], [12.325, 12.175, 2.402], [0.524, 0.847, 7.759], [4.24, 8.234, 8.902], [3.856, 2.958, 11.455], [9.978, 12.526, 5.12], [10.709, 8.639, 1.268], [2.277, 9.903, 9.429], [3.342, 6.155, 4.635], [1.021, 9.341, 7.398]], "Ti": [[12.83, 9.916, 1.277], [12.701, 12.77, 13.018], [5.98, 6.52, 8.123], [5.739, 8.551, 3.842], [3.045, 8.302, 3.439], [8.088, 7.892, 4.648], [1.226, 10.491, 12.016], [4.839, 9.588, 1.612], [3.069, 1.121, 9.261], [11.093, 7.485, 10.191], [2.253, 8.734, 0.861], [8.268, 4.77, 4.555], [6.724, 0.915, 5.084], [11.847, 3.548, 3.587], [11.886, 8.217, 7.715], [4.139, 10.639, 4.337], [11.885, 4.258, 1.067], [12.617, 9.809, 9.677], [9.452, 4.052, 2.137], [11.487, 10.719, 11.848], [5.725, 6.442, 5.502], [12.78, 2.403, 12.231]], "Y": [[7.068, 3.614, 7.049], [1.832, 3.885, 3.846], [6.443, 9.343, 6.818], [2.293, 11.806, 1.957], [0.64, 6.477, 5.879], [4.234, 2.433, 1.291], [12.959, 0.587, 4.644], [7.743, 2.127, 9.948], [10.657, 10.248, 3.63], [4.515, 5.638, 10.853], [5.102, 3.752, 4.375], [8.444, 12.848, 7.412], [5.396, 11.089, 9.318], [5.941, 12.45, 2.033], [11.264, 1.934, 9.478], [11.802, 11.489, 7.113], [3.536, 4.607, 7.282], [0.832, 9.899, 4.57], [9.342, 9.71, 8.951], [1.392, 7.148, 9.46], [1.431, 3.511, 9.726], [3.57, 0.775, 4.524], [2.583, 11.768, 7.225], [8.485, 5.451, 10.133], [9.029, 6.822, 7.252], [0.366, 6.776, 2.319], [4.025, 6.118, 1.579], [5.388, 0.551, 11.565]], "Zr": [[11.716, 5.184, 8.536], [9.232, 8.938, 12.165], [6.604, 10.387, 12.456], [9.893, 3.438, 12.293], [10.796, 1.434, 1.796], [12.638, 7.972, 12.414], [1.808, 4.249, 0.029], [9.699, 6.21, 0.078], [9.517, 2.11, 4.882], [0.451, 12.633, 10.137], [6.436, 7.435, 13.022], [7.092, 5.966, 2.62], [7.307, 2.506, 2.618], [3.406, 8.468, 6.359], [0.066, 3.232, 6.652], [7.995, 9.083, 2.004], [7.616, 11.04, 4.425], [10.845, 4.93, 5.704], [10.213, 6.692, 3.114], [0.793, 1.868, 1.745], [9.422, 11.593, 0.883], [5.196, 1.072, 7.686], [6.834, 4.081, 12.868], [3.908, 8.947, 11.527], [12.403, 5.181, 11.471], [8.246, 1.16, 0.028], [6.77, 8.162, 10.254], [8.39, 12.06, 10.862], [2.175, 0.875, 12.253]]}}, "run_times": ["tight r²SCAN relaxation in our DFT code, 6 runs (99 to 101 atoms): 53 to 124 s each on 16 vCPUs (AMD EPYC).", "r²SCAN relaxations in our DFT code at a strain of each sign, 18 runs (99 to 101 atoms): 107 to 295 s each on 16 vCPUs (AMD EPYC, Intel Xeon)."]}